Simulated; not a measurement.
{"material": "amorphous Ti₀.₇Zn₀.₃O₁.₂₄N₀.₃₁ on GaN", "family": "amorphous insulators on GaN and silicon carbide", "design": {"channel": "GaN", "host": "Ti", "guest": "Zn", "share": 0.3, "nitrogen": 0.2}, "what": "one periodic stack of amorphous Ti₀.₇Zn₀.₃O₁.₂₄N₀.₃₁ and GaN(0001), with two interfaces", "formula": "Ga120Ti33Zn14H18N136O65", "method": "Quenched from the melt with the learned potential PET-MAD, and partly relaxed in r²SCAN with the channel's inner planes held. The barriers use this stack's line-up, HSE06 edges for the channel, and dielectric-dependent PBE0 edges for the vibrating glass. The channel is two mirrored halves, whose backs are capped with hydrogen and face each other across a gap.", "check_against_measurements": {"summary": "Barriers for holes were compared with 18 photoemission values from three groups, mostly of simple oxides on GaN. A change of insulator within one group's values was 0.63 eV off, against 1.03 eV for predicting no change, but among the metal oxides alone it was hardly better than predicting no change. Barriers for electrons failed the same check (1.6 eV off, no better than no change), and oxynitrides, the interface's own dipole and the other properties are unchecked.", "properties": {"barrier for holes": {"bar": "missed, with an error in a change of 0.63 eV, where 0.5 was allowed and predicting no change gives 1.03", "least_change_taken_as_resolved": "0.65 eV"}}, "failed": {"barrier for electrons": "an error in a change of 1.63 eV, against a bar of 0.50 and 1.60 for predicting no change"}}, "known_limit": "Against 12 measured cases on GaN and SiC, ten of this method's conduction edges were within about 0.8 eV, as often high as low. MgO's was about 3 eV too low, and that of an oxide of Al and Ti 1.5 eV too high. So a change in the barrier for electrons between insulators was no better than predicting none.", "caveats": ["By our own rule, a cell is partly crystallised if its cations' strongest Bragg peak is over half a perfect crystal's. Glassy ones have 0.15 to 0.4 of it, and some lie between.", "The hybrid's gaps of these glasses can miss those of real films by about 2 eV either way. Silica's is 9.9 eV against a measured 8.9 (Afanas'ev and Stesmans, 2000), and MgO's barriers on GaN are 2.3 eV for holes and 0.1 for electrons, against a measured 1.2 and 2.8 (Supardan and colleagues, 2019)."], "against_photoemission": "This very pair wasn't compared. In the check's TiO₂ on GaN, the insulator's conduction edge over the channel's valence edge is 0.53 eV above one group's measured value, and the barrier for holes is 0.34 eV above one group's measured value. Nitrogen moves the valence edge, and this design may miss by another amount.", "quench_ps": 13.8, "partly_crystallised": false, "strongest_bragg_peak_of_the_cations": 0.32, "barriers_ev": {"electrons": 0.328, "holes": 0.104}, "r2scan_gap_at_one_k_point_ev": 1.846, "largest_force_left_ev_angstrom": 0.069, "structure_from_learned_potential": {"lattice_angstrom": [[9.567, 5.524, 0.0], [-9.567, 5.524, 0.0], [0.0, 0.0, 45.983]], "sites_fractional": [["Ga", 0.002, 0.5002, 0.6122], ["Ga", 0.1682, 0.8327, 0.6096], ["Ga", 0.0003, 0.0018, 0.6093], ["Ga", 0.1693, 0.3344, 0.6086], ["Ga", 0.3323, 0.6667, 0.6099], ["Ga", 0.3341, 0.1656, 0.6098], ["Ga", 0.5009, 0.5004, 0.6087], ["Ga", 0.6647, 0.8349, 0.611], ["Ga", 0.501, 0.0002, 0.6097], ["Ga", 0.6684, 0.3354, 0.6105], ["Ga", 0.8362, 0.6657, 0.6114], ["Ga", 0.8315, 0.1662, 0.6076], ["N", 0.1652, 0.6652, 0.5961], ["N", 0.3342, 0.9995, 0.5958], ["N", 0.1683, 0.167, 0.5957], ["N", 0.3346, 0.5016, 0.5952], ["N", 0.4992, 0.8333, 0.5958], ["N", 0.5006, 0.3328, 0.5961], ["N", 0.6704, 0.6694, 0.5975], ["N", 0.8318, 0.9983, 0.5956], ["N", 0.665, 0.1676, 0.5953], ["N", 0.8362, 0.5006, 0.5964], ["N", 0.0006, 0.8337, 0.5969], ["N", 0.0011, 0.3342, 0.5962], ["Ga", 0.1662, 0.666, 0.5539], ["Ga", 0.3336, 0.9998, 0.5536], ["Ga", 0.167, 0.1667, 0.5535], ["Ga", 0.3335, 0.5005, 0.5533], ["Ga", 0.5, 0.8334, 0.5537], ["Ga", 0.5003, 0.3329, 0.5537], ["Ga", 0.6679, 0.6676, 0.5543], ["Ga", 0.8328, 0.9993, 0.5535], ["Ga", 0.6659, 0.1669, 0.5534], ["Ga", 0.8341, 0.5001, 0.5542], ["Ga", 0.9999, 0.833, 0.5541], ["Ga", 0.0003, 0.3343, 0.5537], ["N", 0.0, 0.5, 0.5398], ["N", 0.1667, 0.8333, 0.5398], ["N", 0.0, 0.0, 0.5398], ["N", 0.1667, 0.3333, 0.5398], ["N", 0.3333, 0.6667, 0.5398], ["N", 0.3333, 0.1667, 0.5398], ["N", 0.5, 0.5, 0.5398], ["N", 0.6667, 0.8333, 0.5398], ["N", 0.5, 0.0, 0.5398], ["N", 0.6667, 0.3333, 0.5398], ["N", 0.8333, 0.6667, 0.5398], ["N", 0.8333, 0.1667, 0.5398], ["Ga", 0.0, 0.5, 0.4972], ["Ga", 0.1667, 0.8333, 0.4972], ["Ga", 0.0, 0.0, 0.4972], ["Ga", 0.1667, 0.3333, 0.4972], ["Ga", 0.3333, 0.6667, 0.4972], ["Ga", 0.3333, 0.1667, 0.4972], ["Ga", 0.5, 0.5, 0.4972], ["Ga", 0.6667, 0.8333, 0.4972], ["Ga", 0.5, 0.0, 0.4972], ["Ga", 0.6667, 0.3333, 0.4972], ["Ga", 0.8333, 0.6667, 0.4972], ["Ga", 0.8333, 0.1667, 0.4972], ["N", 0.1667, 0.6667, 0.4833], ["N", 0.3333, 1.0, 0.4833], ["N", 0.1667, 0.1667, 0.4833], ["N", 0.3333, 0.5, 0.4833], ["N", 0.5, 0.8333, 0.4833], ["N", 0.5, 0.3333, 0.4833], ["N", 0.6667, 0.6667, 0.4833], ["N", 0.8333, 1.0, 0.4833], ["N", 0.6667, 0.1667, 0.4833], ["N", 0.8333, 0.5, 0.4833], ["N", 0.0, 0.8333, 0.4833], ["N", 1.0, 0.3333, 0.4833], ["Ga", 0.1667, 0.6667, 0.4407], ["Ga", 0.3333, 1.0, 0.4407], ["Ga", 0.1667, 0.1667, 0.4407], ["Ga", 0.3333, 0.5, 0.4407], ["Ga", 0.5, 0.8333, 0.4407], ["Ga", 0.5, 0.3333, 0.4407], ["Ga", 0.6667, 0.6667, 0.4407], ["Ga", 0.8333, 1.0, 0.4407], ["Ga", 0.6667, 0.1667, 0.4407], ["Ga", 0.8333, 0.5, 0.4407], ["Ga", 0.0, 0.8333, 0.4407], ["Ga", 1.0, 0.3333, 0.4407], ["N", 0.0, 0.5, 0.4268], ["N", 0.1667, 0.8333, 0.4268], ["N", 0.0, 0.0, 0.4268], ["N", 0.1667, 0.3333, 0.4268], ["N", 0.3333, 0.6667, 0.4268], ["N", 0.3333, 0.1667, 0.4268], ["N", 0.5, 0.5, 0.4268], ["N", 0.6667, 0.8333, 0.4268], ["N", 0.5, 0.0, 0.4268], ["N", 0.6667, 0.3333, 0.4268], ["N", 0.8333, 0.6667, 0.4268], ["N", 0.8333, 0.1667, 0.4268], ["Ga", 0.0, 0.5, 0.3843], ["Ga", 0.1667, 0.8333, 0.3843], ["Ga", 0.0, 0.0, 0.3843], ["Ga", 0.1667, 0.3333, 0.3843], ["Ga", 0.3333, 0.6667, 0.3843], ["Ga", 0.3333, 0.1667, 0.3843], ["Ga", 0.5, 0.5, 0.3843], ["Ga", 0.6667, 0.8333, 0.3843], ["Ga", 0.5, 0.0, 0.3843], ["Ga", 0.6667, 0.3333, 0.3843], ["Ga", 0.8333, 0.6667, 0.3843], ["Ga", 0.8333, 0.1667, 0.3843], ["N", 0.1667, 0.6667, 0.3703], ["N", 0.3333, 1.0, 0.3703], ["N", 0.1667, 0.1667, 0.3703], ["N", 0.3333, 0.5, 0.3703], ["N", 0.5, 0.8333, 0.3703], ["N", 0.5, 0.3333, 0.3703], ["N", 0.6667, 0.6667, 0.3703], ["N", 0.8333, 1.0, 0.3703], ["N", 0.6667, 0.1667, 0.3703], ["N", 0.8333, 0.5, 0.3703], ["N", 0.0, 0.8333, 0.3703], ["N", 1.0, 0.3333, 0.3703], ["H", 0.3333, 1.0, 0.3481], ["H", 0.1667, 0.1667, 0.3481], ["H", 0.3333, 0.5, 0.3481], ["H", 0.5, 0.8333, 0.3481], ["H", 0.6667, 0.6667, 0.3481], ["H", 0.6667, 0.1667, 0.3481], ["H", 0.8333, 0.5, 0.3481], ["H", 0.0, 0.8333, 0.3481], ["H", 1.0, 0.3333, 0.3481], ["Ga", 0.9995, 0.5072, 0.9997], ["Ga", 0.1692, 0.8406, 0.9985], ["Ga", 0.9959, 0.9995, 0.0006], ["Ga", 0.1605, 0.3311, 0.9988], ["Ga", 0.331, 0.6734, 0.0002], ["Ga", 0.3312, 0.1679, 0.9987], ["Ga", 0.4985, 0.5002, 0.0071], ["Ga", 0.663, 0.8345, 0.9989], ["Ga", 0.5024, 0.0099, 0.9979], ["Ga", 0.669, 0.3386, 0.0], ["Ga", 0.8314, 0.6674, 0.0039], ["Ga", 0.8288, 0.1713, 0.0014], ["N", 0.166, 0.672, 0.014], ["N", 0.3338, 0.0057, 0.0137], ["N", 0.1636, 0.1668, 0.0132], ["N", 0.3292, 0.4999, 0.0127], ["N", 0.5005, 0.8392, 0.0129], ["N", 0.4974, 0.3331, 0.0138], ["N", 0.6625, 0.6694, 0.0154], ["N", 0.8292, 0.0008, 0.0134], ["N", 0.666, 0.1722, 0.0155], ["N", 0.8343, 0.5033, 0.0157], ["N", 0.0007, 0.8367, 0.0141], ["N", 0.0009, 0.3393, 0.0132], ["Ga", 0.1661, 0.6677, 0.0563], ["Ga", 0.3338, 0.0004, 0.0559], ["Ga", 0.1667, 0.1666, 0.0561], ["Ga", 0.3309, 0.4999, 0.0568], ["Ga", 0.5006, 0.8352, 0.0558], ["Ga", 0.4999, 0.331, 0.0571], ["Ga", 0.6673, 0.6686, 0.0579], ["Ga", 0.8326, 0.0, 0.0563], ["Ga", 0.666, 0.1667, 0.0568], ["Ga", 0.8337, 0.4994, 0.0572], ["Ga", 0.0018, 0.8346, 0.0566], ["Ga", 0.0001, 0.3345, 0.0561], ["N", 0.0, 0.5, 0.0704], ["N", 0.1667, 0.8333, 0.0704], ["N", 0.0, 0.0, 0.0704], ["N", 0.1667, 0.3333, 0.0704], ["N", 0.3333, 0.6667, 0.0704], ["N", 0.3333, 0.1667, 0.0704], ["N", 0.5, 0.5, 0.0704], ["N", 0.6667, 0.8333, 0.0704], ["N", 0.5, 0.0, 0.0704], ["N", 0.6667, 0.3333, 0.0704], ["N", 0.8333, 0.6667, 0.0704], ["N", 0.8333, 0.1667, 0.0704], ["Ga", 0.0, 0.5, 0.113], ["Ga", 0.1667, 0.8333, 0.113], ["Ga", 0.0, 0.0, 0.113], ["Ga", 0.1667, 0.3333, 0.113], ["Ga", 0.3333, 0.6667, 0.113], ["Ga", 0.3333, 0.1667, 0.113], ["Ga", 0.5, 0.5, 0.113], ["Ga", 0.6667, 0.8333, 0.113], ["Ga", 0.5, 0.0, 0.113], ["Ga", 0.6667, 0.3333, 0.113], ["Ga", 0.8333, 0.6667, 0.113], ["Ga", 0.8333, 0.1667, 0.113], ["N", 0.1667, 0.6667, 0.1269], ["N", 0.3333, 1.0, 0.1269], ["N", 0.1667, 0.1667, 0.1269], ["N", 0.3333, 0.5, 0.1269], ["N", 0.5, 0.8333, 0.1269], ["N", 0.5, 0.3333, 0.1269], ["N", 0.6667, 0.6667, 0.1269], ["N", 0.8333, 1.0, 0.1269], ["N", 0.6667, 0.1667, 0.1269], ["N", 0.8333, 0.5, 0.1269], ["N", 0.0, 0.8333, 0.1269], ["N", 1.0, 0.3333, 0.1269], ["Ga", 0.1667, 0.6667, 0.1694], ["Ga", 0.3333, 1.0, 0.1694], ["Ga", 0.1667, 0.1667, 0.1694], ["Ga", 0.3333, 0.5, 0.1694], ["Ga", 0.5, 0.8333, 0.1694], ["Ga", 0.5, 0.3333, 0.1694], ["Ga", 0.6667, 0.6667, 0.1694], ["Ga", 0.8333, 1.0, 0.1694], ["Ga", 0.6667, 0.1667, 0.1694], ["Ga", 0.8333, 0.5, 0.1694], ["Ga", 0.0, 0.8333, 0.1694], ["Ga", 1.0, 0.3333, 0.1694], ["N", 0.0, 0.5, 0.1834], ["N", 0.1667, 0.8333, 0.1834], ["N", 0.0, 0.0, 0.1834], ["N", 0.1667, 0.3333, 0.1834], ["N", 0.3333, 0.6667, 0.1834], ["N", 0.3333, 0.1667, 0.1834], ["N", 0.5, 0.5, 0.1834], ["N", 0.6667, 0.8333, 0.1834], ["N", 0.5, 0.0, 0.1834], ["N", 0.6667, 0.3333, 0.1834], ["N", 0.8333, 0.6667, 0.1834], ["N", 0.8333, 0.1667, 0.1834], ["Ga", 0.0, 0.5, 0.2259], ["Ga", 0.1667, 0.8333, 0.2259], ["Ga", 0.0, 0.0, 0.2259], ["Ga", 0.1667, 0.3333, 0.2259], ["Ga", 0.3333, 0.6667, 0.2259], ["Ga", 0.3333, 0.1667, 0.2259], ["Ga", 0.5, 0.5, 0.2259], ["Ga", 0.6667, 0.8333, 0.2259], ["Ga", 0.5, 0.0, 0.2259], ["Ga", 0.6667, 0.3333, 0.2259], ["Ga", 0.8333, 0.6667, 0.2259], ["Ga", 0.8333, 0.1667, 0.2259], ["N", 0.1667, 0.6667, 0.2398], ["N", 0.3333, 1.0, 0.2398], ["N", 0.1667, 0.1667, 0.2398], ["N", 0.3333, 0.5, 0.2398], ["N", 0.5, 0.8333, 0.2398], ["N", 0.5, 0.3333, 0.2398], ["N", 0.6667, 0.6667, 0.2398], ["N", 0.8333, 1.0, 0.2398], ["N", 0.6667, 0.1667, 0.2398], ["N", 0.8333, 0.5, 0.2398], ["N", 0.0, 0.8333, 0.2398], ["N", 1.0, 0.3333, 0.2398], ["H", 0.3333, 1.0, 0.262], ["H", 0.1667, 0.1667, 0.262], ["H", 0.3333, 0.5, 0.262], ["H", 0.5, 0.8333, 0.262], ["H", 0.6667, 0.6667, 0.262], ["H", 0.6667, 0.1667, 0.262], ["H", 0.8333, 0.5, 0.262], ["H", 0.0, 0.8333, 0.262], ["H", 1.0, 0.3333, 0.262], ["N", 0.1984, 0.1228, 0.7684], ["O", 0.378, 0.0155, 0.7459], ["O", 0.3195, 0.1787, 0.9577], ["O", 0.5037, 0.008, 0.6506], ["O", 0.1436, 0.4482, 0.8962], ["O", 0.6421, 0.5503, 0.8232], ["Ti", 0.0471, 0.4182, 0.7756], ["Zn", 0.3602, 0.3042, 0.7643], ["O", 0.8111, 0.6666, 0.9643], ["Ti", 0.5412, 0.1719, 0.7351], ["Ti", 0.5185, 0.0973, 0.8728], ["O", 0.6537, 0.8557, 0.6511], ["Ti", 0.2383, 0.5902, 0.8732], ["O", 0.577, 0.2676, 0.8497], ["O", 0.4377, 0.7609, 0.7439], ["N", 0.991, 0.1737, 0.6929], ["Ti", 0.9902, 0.5904, 0.8321], ["O", 0.4188, 0.3952, 0.8647], ["O", 0.3367, 0.8347, 0.6918], ["O", 0.1575, 0.6928, 0.8491], ["Ti", 0.1102, 0.0827, 0.8663], ["O", 0.1805, 0.1834, 0.9007], ["N", 0.1745, 0.0052, 0.6942], ["Ti", 0.838, 0.8696, 0.7372], ["N", 0.2431, 0.5123, 0.7713], ["O", 0.9853, 0.8468, 0.7474], ["N", 0.9804, 0.2412, 0.7958], ["O", 0.8546, 0.8748, 0.6973], ["O", 0.9577, 0.979, 0.9596], ["Ti", 0.8436, 0.0134, 0.6734], ["O", 0.3269, 0.6689, 0.9605], ["Zn", 0.0058, 0.3322, 0.6696], ["O", 0.065, 0.8951, 0.8725], ["O", 0.1812, 0.3378, 0.6492], ["O", 0.3866, 0.9281, 0.8507], ["Ti", 0.3134, 0.9894, 0.6732], ["O", 0.3854, 0.8728, 0.7955], ["Zn", 0.9968, 0.8271, 0.6793], ["O", 0.6857, 0.7095, 0.744], ["O", 0.8091, 0.5692, 0.7593], ["O", 0.5055, 0.1561, 0.6951], ["Ti", 0.27, 0.2828, 0.9342], ["O", 0.0377, 0.7929, 0.8041], ["Ti", 0.67, 0.1806, 0.6695], ["Ti", 0.3506, 0.4871, 0.6717], ["O", 0.2103, 0.5356, 0.7027], ["O", 0.3837, 0.3827, 0.805], ["O", 0.76, 0.8223, 0.8536], ["Ti", 0.3551, 0.5777, 0.7341], ["O", 0.4726, 0.6534, 0.6956], ["Zn", 0.514, 0.3489, 0.6751], ["N", 0.0102, 0.5003, 0.6542], ["Ti", 0.8404, 0.1809, 0.7227], ["O", 0.8694, 0.6221, 0.855], ["Ti", 0.5071, 0.8927, 0.8241], ["Ti", 0.8505, 0.0632, 0.8109], ["O", 0.8225, 0.8921, 0.7971], ["Ti", 0.8302, 0.816, 0.9419], ["Zn", 0.4702, 0.6449, 0.946], ["Ti", 0.7964, 0.0122, 0.8788], ["O", 0.4508, 0.4892, 0.7449], ["O", 0.8105, 0.3078, 0.6955], ["Ti", 0.3425, 0.5338, 0.8071], ["N", 0.6969, 0.3676, 0.9602], ["Ti", 0.2244, 0.8621, 0.8756], ["N", 0.4221, 0.4646, 0.9301], ["Zn", 0.7555, 0.4055, 0.8698], ["O", 0.1819, 0.8372, 0.6501], ["Ti", 0.8431, 0.5248, 0.9406], ["Ti", 0.4821, 0.5314, 0.8927], ["Zn", 0.1505, 0.9987, 0.8019], ["Zn", 0.1827, 0.0144, 0.7352], ["Ti", 0.34, 0.8396, 0.7576], ["O", 0.0038, 0.5443, 0.9597], ["N", 0.831, 0.4274, 0.9079], ["O", 0.2235, 0.1146, 0.8372], ["N", 0.524, 0.0596, 0.9587], ["Zn", 0.3502, 0.0202, 0.9412], ["O", 0.4864, 0.4876, 0.6486], ["O", 0.3461, 0.0257, 0.896], ["N", 0.5092, 0.7225, 0.8177], ["N", 0.3355, 0.6634, 0.651], ["Zn", 0.0405, 0.3149, 0.8375], ["O", 0.8156, 0.1597, 0.6477], ["Ti", 0.6517, 0.5234, 0.7387], ["O", 0.8233, 0.1803, 0.9614], ["O", 0.322, 0.1461, 0.65], ["Zn", 0.1827, 0.6937, 0.9425], ["O", 0.7057, 0.0337, 0.6957], ["O", 0.1555, 0.7323, 0.7518], ["O", 0.6891, 0.492, 0.702], ["O", 0.1402, 0.2938, 0.9581], ["O", 0.6678, 0.6056, 0.8921], ["O", 0.9801, 0.345, 0.741], ["O", 0.9079, 0.7208, 0.9168], ["O", 0.6329, 0.0019, 0.8654], ["Zn", 0.0522, 0.1615, 0.7668], ["Zn", 0.9563, 0.1455, 0.9418], ["Ti", 0.1674, 0.175, 0.6778], ["O", 0.6155, 0.1709, 0.9035], ["Ti", 0.8491, 0.5089, 0.6744], ["N", 0.3231, 0.3294, 0.6936], ["O", 0.4214, 0.6549, 0.8849], ["O", 0.9271, 0.4155, 0.847], ["O", 0.2178, 0.7357, 0.9008], ["N", 0.2195, 0.4875, 0.8368], ["Ti", 0.5002, 0.3794, 0.8333], ["Ti", 0.8479, 0.7402, 0.8813], ["Ti", 0.481, 0.8001, 0.6728], ["O", 0.8585, 0.655, 0.6517], ["O", 0.6868, 0.1579, 0.7455], ["O", 0.8261, 0.8926, 0.9046], ["O", 0.6581, 0.7937, 0.958], ["O", 0.9893, 0.5386, 0.7925], ["N", 0.9481, 0.1048, 0.8502], ["N", 0.6789, 0.3405, 0.6518], ["Ti", 0.6875, 0.7385, 0.8195], ["O", 0.6729, 0.0319, 0.8099], ["O", 0.5453, 0.3232, 0.7519], ["Zn", 0.9514, 0.3595, 0.9005], ["O", 0.8742, 0.1562, 0.9046], ["Ti", 0.1665, 0.6487, 0.6797], ["Ti", 0.9911, 0.7006, 0.7693], ["Ti", 0.6814, 0.2058, 0.9425], ["O", 0.1899, 0.8587, 0.9589], ["O", 0.0096, 0.654, 0.6957], ["O", 0.8702, 0.0497, 0.7463], ["O", 0.9926, 0.0148, 0.6492]]}, "structure_after_r2scan": {"lattice_angstrom": [[9.567, 5.524, 0.0], [-9.567, 5.524, 0.0], [0.0, 0.0, 45.983]], "sites_fractional": [["Ga", 0.003, 0.4989, 0.6124], ["Ga", 0.1692, 0.8315, 0.61], ["Ga", 0.0007, 0.9998, 0.6092], ["Ga", 0.1707, 0.3334, 0.6089], ["Ga", 0.3335, 0.6654, 0.6101], ["Ga", 0.334, 0.1639, 0.6098], ["Ga", 0.5023, 0.4996, 0.6087], ["Ga", 0.6656, 0.8338, 0.6109], ["Ga", 0.502, 0.9995, 0.61], ["Ga", 0.6687, 0.3342, 0.6108], ["Ga", 0.8377, 0.6644, 0.6117], ["Ga", 0.8323, 0.165, 0.6079], ["N", 0.1665, 0.6644, 0.5963], ["N", 0.3349, 0.9983, 0.596], ["N", 0.1684, 0.1657, 0.5958], ["N", 0.3358, 0.5005, 0.5954], ["N", 0.5001, 0.8325, 0.5959], ["N", 0.5007, 0.3315, 0.5962], ["N", 0.6718, 0.6684, 0.5976], ["N", 0.8328, 0.9976, 0.5957], ["N", 0.6662, 0.1669, 0.5955], ["N", 0.8369, 0.4995, 0.5966], ["N", 0.0018, 0.8323, 0.5968], ["N", 0.0025, 0.3329, 0.5965], ["Ga", 0.1663, 0.666, 0.5541], ["Ga", 0.3337, 0.9996, 0.5538], ["Ga", 0.167, 0.1666, 0.5536], ["Ga", 0.3336, 0.5005, 0.5534], ["Ga", 0.5, 0.8334, 0.5538], ["Ga", 0.5003, 0.3327, 0.5538], ["Ga", 0.6682, 0.6676, 0.5544], ["Ga", 0.8329, 0.9993, 0.5536], ["Ga", 0.666, 0.1668, 0.5535], ["Ga", 0.8342, 0.5, 0.5543], ["Ga", 0.0001, 0.8327, 0.5541], ["Ga", 0.0005, 0.3342, 0.5539], ["N", 0.0, 0.5, 0.5398], ["N", 0.1667, 0.8333, 0.5398], ["N", 0.0, 0.0, 0.5398], ["N", 0.1667, 0.3333, 0.5398], ["N", 0.3333, 0.6667, 0.5398], ["N", 0.3333, 0.1667, 0.5398], ["N", 0.5, 0.5, 0.5398], ["N", 0.6667, 0.8333, 0.5398], ["N", 0.5, 0.0, 0.5398], ["N", 0.6667, 0.3333, 0.5398], ["N", 0.8333, 0.6667, 0.5398], ["N", 0.8333, 0.1667, 0.5398], ["Ga", 0.0, 0.5, 0.4972], ["Ga", 0.1667, 0.8333, 0.4972], ["Ga", 0.0, 0.0, 0.4972], ["Ga", 0.1667, 0.3333, 0.4972], ["Ga", 0.3333, 0.6667, 0.4972], ["Ga", 0.3333, 0.1667, 0.4972], ["Ga", 0.5, 0.5, 0.4972], ["Ga", 0.6667, 0.8333, 0.4972], ["Ga", 0.5, 0.0, 0.4972], ["Ga", 0.6667, 0.3333, 0.4972], ["Ga", 0.8333, 0.6667, 0.4972], ["Ga", 0.8333, 0.1667, 0.4972], ["N", 0.1667, 0.6667, 0.4833], ["N", 0.3333, 1.0, 0.4833], ["N", 0.1667, 0.1667, 0.4833], ["N", 0.3333, 0.5, 0.4833], ["N", 0.5, 0.8333, 0.4833], ["N", 0.5, 0.3333, 0.4833], ["N", 0.6667, 0.6667, 0.4833], ["N", 0.8333, 1.0, 0.4833], ["N", 0.6667, 0.1667, 0.4833], ["N", 0.8333, 0.5, 0.4833], ["N", 0.0, 0.8333, 0.4833], ["N", 1.0, 0.3333, 0.4833], ["Ga", 0.1667, 0.6667, 0.4407], ["Ga", 0.3333, 1.0, 0.4407], ["Ga", 0.1667, 0.1667, 0.4407], ["Ga", 0.3333, 0.5, 0.4407], ["Ga", 0.5, 0.8333, 0.4407], ["Ga", 0.5, 0.3333, 0.4407], ["Ga", 0.6667, 0.6667, 0.4407], ["Ga", 0.8333, 1.0, 0.4407], ["Ga", 0.6667, 0.1667, 0.4407], ["Ga", 0.8333, 0.5, 0.4407], ["Ga", 0.0, 0.8333, 0.4407], ["Ga", 1.0, 0.3333, 0.4407], ["N", 0.0, 0.5, 0.4268], ["N", 0.1667, 0.8333, 0.4268], ["N", 0.0, 0.0, 0.4268], ["N", 0.1667, 0.3333, 0.4268], ["N", 0.3333, 0.6667, 0.4268], ["N", 0.3333, 0.1667, 0.4268], ["N", 0.5, 0.5, 0.4268], ["N", 0.6667, 0.8333, 0.4268], ["N", 0.5, 0.0, 0.4268], ["N", 0.6667, 0.3333, 0.4268], ["N", 0.8333, 0.6667, 0.4268], ["N", 0.8333, 0.1667, 0.4268], ["Ga", 0.0, 0.5, 0.3843], ["Ga", 0.1667, 0.8333, 0.3843], ["Ga", 0.0, 0.0, 0.3843], ["Ga", 0.1667, 0.3333, 0.3843], ["Ga", 0.3333, 0.6667, 0.3843], ["Ga", 0.3333, 0.1667, 0.3843], ["Ga", 0.5, 0.5, 0.3843], ["Ga", 0.6667, 0.8333, 0.3843], ["Ga", 0.5, 0.0, 0.3843], ["Ga", 0.6667, 0.3333, 0.3843], ["Ga", 0.8333, 0.6667, 0.3843], ["Ga", 0.8333, 0.1667, 0.3843], ["N", 0.1667, 0.6667, 0.3703], ["N", 0.3333, 1.0, 0.3703], ["N", 0.1667, 0.1667, 0.3703], ["N", 0.3333, 0.5, 0.3703], ["N", 0.5, 0.8333, 0.3703], ["N", 0.5, 0.3333, 0.3703], ["N", 0.6667, 0.6667, 0.3703], ["N", 0.8333, 1.0, 0.3703], ["N", 0.6667, 0.1667, 0.3703], ["N", 0.8333, 0.5, 0.3703], ["N", 0.0, 0.8333, 0.3703], ["N", 1.0, 0.3333, 0.3703], ["H", 0.3333, 1.0, 0.3481], ["H", 0.1667, 0.1667, 0.3481], ["H", 0.3333, 0.5, 0.3481], ["H", 0.5, 0.8333, 0.3481], ["H", 0.6667, 0.6667, 0.3481], ["H", 0.6667, 0.1667, 0.3481], ["H", 0.8333, 0.5, 0.3481], ["H", 0.0, 0.8333, 0.3481], ["H", 1.0, 0.3333, 0.3481], ["Ga", 0.9999, 0.5053, 1.0], ["Ga", 0.1692, 0.8378, 0.9986], ["Ga", 0.9956, 0.9967, 0.0004], ["Ga", 0.1602, 0.3283, 0.9985], ["Ga", 0.3312, 0.6705, 1.0], ["Ga", 0.3305, 0.1653, 0.9987], ["Ga", 0.499, 0.4993, 0.006], ["Ga", 0.6628, 0.8319, 0.9982], ["Ga", 0.5014, 0.0069, 0.998], ["Ga", 0.6692, 0.337, 0.9997], ["Ga", 0.8309, 0.6646, 0.0034], ["Ga", 0.8286, 0.1683, 0.0013], ["N", 0.1668, 0.6702, 0.0142], ["N", 0.3334, 0.0036, 0.0139], ["N", 0.1631, 0.1645, 0.0133], ["N", 0.3289, 0.4972, 0.0127], ["N", 0.5007, 0.8366, 0.0128], ["N", 0.4973, 0.3318, 0.0136], ["N", 0.6629, 0.6678, 0.0152], ["N", 0.829, 0.9982, 0.0134], ["N", 0.6658, 0.17, 0.0153], ["N", 0.8345, 0.5015, 0.0157], ["N", 0.0002, 0.834, 0.014], ["N", 0.0004, 0.3367, 0.0131], ["Ga", 0.1663, 0.6676, 0.0562], ["Ga", 0.3337, 0.0003, 0.0559], ["Ga", 0.1665, 0.1662, 0.056], ["Ga", 0.331, 0.4996, 0.0565], ["Ga", 0.5008, 0.835, 0.0556], ["Ga", 0.4998, 0.3312, 0.0567], ["Ga", 0.6671, 0.6684, 0.0576], ["Ga", 0.8324, 0.9995, 0.0561], ["Ga", 0.666, 0.1665, 0.0566], ["Ga", 0.8337, 0.4994, 0.0571], ["Ga", 0.0016, 0.8341, 0.0564], ["Ga", 1.0, 0.3341, 0.056], ["N", 0.0, 0.5, 0.0704], ["N", 0.1667, 0.8333, 0.0704], ["N", 0.0, 0.0, 0.0704], ["N", 0.1667, 0.3333, 0.0704], ["N", 0.3333, 0.6667, 0.0704], ["N", 0.3333, 0.1667, 0.0704], ["N", 0.5, 0.5, 0.0704], ["N", 0.6667, 0.8333, 0.0704], ["N", 0.5, 0.0, 0.0704], ["N", 0.6667, 0.3333, 0.0704], ["N", 0.8333, 0.6667, 0.0704], ["N", 0.8333, 0.1667, 0.0704], ["Ga", 0.0, 0.5, 0.113], ["Ga", 0.1667, 0.8333, 0.113], ["Ga", 0.0, 0.0, 0.113], ["Ga", 0.1667, 0.3333, 0.113], ["Ga", 0.3333, 0.6667, 0.113], ["Ga", 0.3333, 0.1667, 0.113], ["Ga", 0.5, 0.5, 0.113], ["Ga", 0.6667, 0.8333, 0.113], ["Ga", 0.5, 0.0, 0.113], ["Ga", 0.6667, 0.3333, 0.113], ["Ga", 0.8333, 0.6667, 0.113], ["Ga", 0.8333, 0.1667, 0.113], ["N", 0.1667, 0.6667, 0.1269], ["N", 0.3333, 1.0, 0.1269], ["N", 0.1667, 0.1667, 0.1269], ["N", 0.3333, 0.5, 0.1269], ["N", 0.5, 0.8333, 0.1269], ["N", 0.5, 0.3333, 0.1269], ["N", 0.6667, 0.6667, 0.1269], ["N", 0.8333, 1.0, 0.1269], ["N", 0.6667, 0.1667, 0.1269], ["N", 0.8333, 0.5, 0.1269], ["N", 0.0, 0.8333, 0.1269], ["N", 1.0, 0.3333, 0.1269], ["Ga", 0.1667, 0.6667, 0.1694], ["Ga", 0.3333, 1.0, 0.1694], ["Ga", 0.1667, 0.1667, 0.1694], ["Ga", 0.3333, 0.5, 0.1694], ["Ga", 0.5, 0.8333, 0.1694], ["Ga", 0.5, 0.3333, 0.1694], ["Ga", 0.6667, 0.6667, 0.1694], ["Ga", 0.8333, 1.0, 0.1694], ["Ga", 0.6667, 0.1667, 0.1694], ["Ga", 0.8333, 0.5, 0.1694], ["Ga", 0.0, 0.8333, 0.1694], ["Ga", 1.0, 0.3333, 0.1694], ["N", 0.0, 0.5, 0.1834], ["N", 0.1667, 0.8333, 0.1834], ["N", 0.0, 0.0, 0.1834], ["N", 0.1667, 0.3333, 0.1834], ["N", 0.3333, 0.6667, 0.1834], ["N", 0.3333, 0.1667, 0.1834], ["N", 0.5, 0.5, 0.1834], ["N", 0.6667, 0.8333, 0.1834], ["N", 0.5, 0.0, 0.1834], ["N", 0.6667, 0.3333, 0.1834], ["N", 0.8333, 0.6667, 0.1834], ["N", 0.8333, 0.1667, 0.1834], ["Ga", 0.0, 0.5, 0.2259], ["Ga", 0.1667, 0.8333, 0.2259], ["Ga", 0.0, 0.0, 0.2259], ["Ga", 0.1667, 0.3333, 0.2259], ["Ga", 0.3333, 0.6667, 0.2259], ["Ga", 0.3333, 0.1667, 0.2259], ["Ga", 0.5, 0.5, 0.2259], ["Ga", 0.6667, 0.8333, 0.2259], ["Ga", 0.5, 0.0, 0.2259], ["Ga", 0.6667, 0.3333, 0.2259], ["Ga", 0.8333, 0.6667, 0.2259], ["Ga", 0.8333, 0.1667, 0.2259], ["N", 0.1667, 0.6667, 0.2398], ["N", 0.3333, 1.0, 0.2398], ["N", 0.1667, 0.1667, 0.2398], ["N", 0.3333, 0.5, 0.2398], ["N", 0.5, 0.8333, 0.2398], ["N", 0.5, 0.3333, 0.2398], ["N", 0.6667, 0.6667, 0.2398], ["N", 0.8333, 1.0, 0.2398], ["N", 0.6667, 0.1667, 0.2398], ["N", 0.8333, 0.5, 0.2398], ["N", 0.0, 0.8333, 0.2398], ["N", 1.0, 0.3333, 0.2398], ["H", 0.3333, 1.0, 0.262], ["H", 0.1667, 0.1667, 0.262], ["H", 0.3333, 0.5, 0.262], ["H", 0.5, 0.8333, 0.262], ["H", 0.6667, 0.6667, 0.262], ["H", 0.6667, 0.1667, 0.262], ["H", 0.8333, 0.5, 0.262], ["H", 0.0, 0.8333, 0.262], ["H", 1.0, 0.3333, 0.262], ["N", 0.2009, 0.1201, 0.7682], ["O", 0.3779, 0.006, 0.7469], ["O", 0.3177, 0.171, 0.9581], ["O", 0.5059, 0.0069, 0.6507], ["O", 0.1509, 0.4462, 0.8983], ["O", 0.6488, 0.5416, 0.8237], ["Ti", 0.0501, 0.4138, 0.7759], ["Zn", 0.3635, 0.2995, 0.764], ["O", 0.8061, 0.6555, 0.9641], ["Ti", 0.5402, 0.1632, 0.7355], ["Ti", 0.5225, 0.0878, 0.873], ["O", 0.6539, 0.8534, 0.6509], ["Ti", 0.2475, 0.5843, 0.8749], ["O", 0.5814, 0.2567, 0.8499], ["O", 0.4396, 0.7553, 0.7444], ["N", 0.9953, 0.1693, 0.6928], ["Ti", 0.9925, 0.5721, 0.8341], ["O", 0.4318, 0.3887, 0.8654], ["O", 0.3386, 0.8307, 0.6918], ["O", 0.161, 0.6811, 0.8504], ["Ti", 0.1144, 0.074, 0.8664], ["O", 0.183, 0.1766, 0.9007], ["N", 0.1794, 0.0046, 0.6946], ["Ti", 0.8431, 0.8647, 0.7367], ["N", 0.2471, 0.5077, 0.7723], ["O", 0.9889, 0.8392, 0.7473], ["N", 0.9884, 0.2384, 0.7959], ["O", 0.8564, 0.8701, 0.697], ["O", 0.9561, 0.9714, 0.9598], ["Ti", 0.8474, 0.0119, 0.6742], ["O", 0.3261, 0.663, 0.9605], ["Zn", 0.0074, 0.3284, 0.67], ["O", 0.0684, 0.8855, 0.8729], ["O", 0.1873, 0.3368, 0.6495], ["O", 0.3916, 0.9176, 0.8516], ["Ti", 0.3165, 0.9883, 0.6736], ["O", 0.3898, 0.8626, 0.7969], ["Zn", 0.0026, 0.8387, 0.6745], ["O", 0.6914, 0.7063, 0.7447], ["O", 0.8091, 0.5627, 0.7615], ["O", 0.5054, 0.1471, 0.6957], ["Ti", 0.2687, 0.275, 0.9344], ["O", 0.0431, 0.7931, 0.8043], ["Ti", 0.6719, 0.1817, 0.6693], ["Ti", 0.3552, 0.4858, 0.6716], ["O", 0.2149, 0.5338, 0.7034], ["O", 0.3878, 0.376, 0.8055], ["O", 0.7657, 0.8098, 0.8545], ["Ti", 0.3585, 0.5728, 0.7346], ["O", 0.4767, 0.652, 0.6956], ["Zn", 0.5287, 0.3599, 0.6758], ["N", 0.0137, 0.4976, 0.6542], ["Ti", 0.8384, 0.1747, 0.7233], ["O", 0.8715, 0.6076, 0.8563], ["Ti", 0.5146, 0.8853, 0.8248], ["Ti", 0.8568, 0.0574, 0.8099], ["O", 0.8294, 0.8851, 0.7982], ["Ti", 0.8304, 0.808, 0.9417], ["Zn", 0.4674, 0.6429, 0.9435], ["Ti", 0.8016, 0.0029, 0.8783], ["O", 0.4563, 0.4867, 0.7459], ["O", 0.8118, 0.3032, 0.696], ["Ti", 0.3489, 0.5273, 0.808], ["N", 0.699, 0.3583, 0.9601], ["Ti", 0.2285, 0.8534, 0.8756], ["N", 0.4231, 0.455, 0.931], ["Zn", 0.7542, 0.3938, 0.8707], ["O", 0.1812, 0.833, 0.6505], ["Ti", 0.8457, 0.5172, 0.9403], ["Ti", 0.4907, 0.5229, 0.8936], ["Zn", 0.1528, 0.9971, 0.8015], ["Zn", 0.1835, 0.0064, 0.7357], ["Ti", 0.3414, 0.8314, 0.7591], ["O", 0.0049, 0.5407, 0.9603], ["N", 0.8379, 0.4236, 0.9079], ["O", 0.2302, 0.1073, 0.8378], ["N", 0.52, 0.0497, 0.9586], ["Zn", 0.3474, 0.0131, 0.9404], ["O", 0.4929, 0.4906, 0.6488], ["O", 0.351, 0.02, 0.8958], ["N", 0.5165, 0.7149, 0.8188], ["N", 0.3371, 0.6592, 0.6513], ["Zn", 0.055, 0.3048, 0.8371], ["O", 0.8172, 0.1584, 0.6481], ["Ti", 0.6563, 0.5195, 0.7396], ["O", 0.8208, 0.1694, 0.9614], ["O", 0.3183, 0.1402, 0.65], ["Zn", 0.1818, 0.6879, 0.9423], ["O", 0.7098, 0.0276, 0.6965], ["O", 0.1569, 0.7213, 0.7538], ["O", 0.696, 0.4909, 0.703], ["O", 0.1387, 0.2863, 0.9583], ["O", 0.6766, 0.6031, 0.8955], ["O", 0.9848, 0.3359, 0.7415], ["O", 0.918, 0.7201, 0.9178], ["O", 0.6366, 0.9925, 0.8658], ["Zn", 0.0574, 0.1629, 0.7646], ["Zn", 0.9554, 0.1379, 0.9413], ["Ti", 0.1784, 0.1755, 0.6779], ["O", 0.6239, 0.1654, 0.9034], ["Ti", 0.8628, 0.5142, 0.6754], ["N", 0.3303, 0.3299, 0.694], ["O", 0.4308, 0.649, 0.888], ["O", 0.9357, 0.4005, 0.8496], ["O", 0.2268, 0.7321, 0.9015], ["N", 0.2315, 0.4809, 0.8388], ["Ti", 0.5061, 0.3706, 0.8329], ["Ti", 0.856, 0.7324, 0.8817], ["Ti", 0.4848, 0.7971, 0.6728], ["O", 0.866, 0.6565, 0.652], ["O", 0.6873, 0.1505, 0.7461], ["O", 0.8344, 0.8885, 0.9048], ["O", 0.6577, 0.7878, 0.9578], ["O", 0.9902, 0.5299, 0.7945], ["N", 0.9542, 0.094, 0.8498], ["N", 0.6772, 0.337, 0.6521], ["Ti", 0.6945, 0.7298, 0.8199], ["O", 0.6801, 0.0262, 0.8105], ["O", 0.5472, 0.3164, 0.7518], ["Zn", 0.9545, 0.3513, 0.8979], ["O", 0.8807, 0.149, 0.9037], ["Ti", 0.173, 0.6463, 0.6801], ["Ti", 0.9934, 0.6966, 0.7707], ["Ti", 0.6783, 0.194, 0.9427], ["O", 0.1892, 0.8529, 0.9592], ["O", 0.0143, 0.6448, 0.697], ["O", 0.8708, 0.0434, 0.7472], ["O", 0.9933, 0.0035, 0.6492]]}, "definitions": "The barrier for holes is the channel's valence edge less the insulator's, and that for electrons is the insulator's conduction edge less the channel's. By our own rule, the glass's valence edge passes over one filled level for every 20 anions, which in oxides usually puts it 0.2 to 0.7 eV under the highest, and with nitrogen can put it further. Its conduction edge passes over up to as many empty levels that are spread over fewer than ten atoms.", "run_times": ["r²SCAN and HSE06 on the channel's crystal (4 atoms): 11 s on 16 vCPUs (Intel Xeon).", "melt, quench and vibrations of the glass with PET-MAD, 6 runs (112 atoms): 2,513 to 3,206 s each on 4 vCPUs (AMD EPYC).", "r²SCAN relaxation of the glass in the DFT code, 6 runs (112 atoms): 380 to 791 s each on 16 vCPUs (Intel Xeon).", "levels of the glass in the DFT code, once with HSE06 and twice with dielectric-dependent PBE0, 6 runs (112 atoms): 504 to 1,305 s each on 16 vCPUs (Intel Xeon).", "melt and quench of the insulator on the channel with PET-MAD, 10 runs (296 atoms): 675 to 3,005 s each on 16 vCPUs (AMD EPYC, Intel Xeon).", "r²SCAN relaxation of the stack in the DFT code, 10 runs (386 atoms): 637 to 1,239 s each on 16 vCPUs (Intel Xeon)."]}